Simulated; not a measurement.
{"formula": "Cs2ZnI4", "space_group": "Pnma", "property": "spin–orbit splittings at the band edges", "method": {"name": "r²SCAN with spin–orbit coupling", "program": "dft", "known_error": "In our tests on 11 semiconductors with no atom heavier than tellurium, r²SCAN's split-off energies were typically 5% under the measured ones (in Carrier and Wei, arXiv:cond-mat/0403409), while its gaps are usually too narrow, and its spin splittings have had only one test against measurement (Sakano et al., arXiv:1205.3005)."}, "notes": ["The bands, and so the gap, were made self-consistent with spin–orbit coupling, with no atom moved.", "The crystal has an inversion, which with time reversal keeps every level twofold, so no band's spins are split.", "The remaining notes are on the crystal's structure and ground state.", "The gap of a halide in r²SCAN+rVV10 is typically 25 to 35% too narrow, by our tests.", "With spin–orbit coupling a gap in r²SCAN+rVV10 is usually too narrow, so it needn't be nearer the real one than the gap without."], "caution": "Some of these results are doubtful; see the notes after them.", "structure": {"cell": {"a": 10.803, "b": 8.212, "c": 14.241}, "sites": [["Cs", "4c", 0.0258, 0.25, 0.1633], ["Cs", "4c", 0.3684, 0.25, 0.8996], ["Zn", "4c", 0.263, 0.25, 0.578], ["I", "4c", 0.0023, 0.25, 0.8949], ["I", "4c", 0.1882, 0.25, 0.404], ["I", "8d", 0.1685, 0.5088, 0.6539]], "relaxed_in": "r²SCAN+rVV10", "starting_structure": "a calculated one from the Materials Project"}, "values": {"r²SCAN_gap_without_the_coupling_eV": 3.88, "r²SCAN_gap_with_the_coupling_eV": 3.65, "valence_top_at": "Γ", "conduction_bottom_at": "Γ", "valence_spin_splitting_meV": 0, "valence_spin_splitting_coefficient_α_eV_Å": 0, "conduction_spin_splitting_meV": 0, "conduction_spin_splitting_coefficient_α_eV_Å": 0}, "ground_state": {"method": "r²SCAN+rVV10", "program": "dft", "energy_above_hull_meV_per_atom": 0, "magnetic_order": "none"}, "notes_on_the_results": {"notes": ["Without the coupling, the valence edge at Γ has three levels within 110 meV. With it, the second pair of levels there lies 87 meV lower than the first, and the third 182 meV lower. The closest fit to one threefold level has a split-off energy of 115 meV. That doesn't count as a value, since without the coupling another level lies only 8.7 meV beyond them, and may be among those pairs.", "Without the coupling, the conduction edge at Γ has three levels within 184 meV. With it, the second pair of levels there lies 68 meV higher than the first, and the third 184 meV higher. The closest fit to one threefold level has a split-off energy of 5.6 meV. That doesn't count as a value, since unrelated levels can fit so small an energy by chance.", "The remaining notes are on the crystal's structure and ground state.", "The ground state's band edges weren't searched for again with spin–orbit coupling, so its gap with that may be too wide."]}, "run_times": {"this_property": ["r²SCAN single point (28 atoms, 12 k-points): 33 s on 4 vCPUs (AMD EPYC).", "r²SCAN single point (28 atoms, 36 k-points): 18 s on 16 vCPUs (AMD EPYC).", "r²SCAN single point with band energies, 2 runs (28 atoms, 12 k-points): 20 s (bands at 11 k-points) and 43 s (bands at 52 k-points) on 16 vCPUs (AMD EPYC).", "r²SCAN+SOC single point with band energies (28 atoms, 12 k-points, with a search for the band edges over many further k-points): 66 s on 16 vCPUs (AMD EPYC).", "Together these used 41 vCPU-minutes."]}}